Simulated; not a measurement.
{"formula": "Y2Au3Sn2", "space_group": "R-3m", "property": "relaxed structure and formation energy", "method": {"name": "r²SCAN", "program": "dft", "known_error": "On alloys and other crystals with few anions or none in our tests, it missed measured formation enthalpies by 0.05 eV per atom and volumes by 1.5% on average. Its competing phases and elements may have used any of our builds. Put on one zero, their energies agreed within 0.13 meV per atom in nine of ten, but about one magnetic run in fifty ended in another state."}, "notes": ["A learned potential took the relaxation's first steps, and DFT finished it. No distortion of lower symmetry was looked for, except any that an order of spins or orbitals brings, so the crystal may be unstable against one.", "The values with spin–orbit coupling rest on a further run, with no atom moved. All the others leave it out.", "The hull is built from a list of measured and predicted phases of these elements, in the same method. Most of those were relaxed by a learned potential and then loosely by DFT, which in a few left the potential's cell as it was.", "In our tests the cohesive energies of 22 transition metals missed by 0.4 eV per atom on average, and a compound carries its elements' errors in proportion.", "The states at the Fermi level are averaged over about 0.1 eV.", "A label such as Y1 counts that element's sites, in the structure's order.", "The formation energy is relative to hcp Y (ferromagnetic in r²SCAN, unlike the real metal; the moments lower that metal by about 40 meV per Y atom), fcc Au and grey Sn.", "Our list of phases has no other structure of this formula, so none was compared.", "r²SCAN puts grey tin, the reference for Sn, about 0.1 eV per atom too far below white tin, the metal (against the real difference in Mehl et al., arXiv:2010.07168). So a metal's formation energy can be about 0.1 eV too high for each Sn atom, as our fit to measured intermetallics also finds, with a wide scatter. That changes its energy above the hull only where elemental Sn is a competing phase."], "structure": {"cell": {"a": 4.793, "c": 47.289}, "sites": [["Y", "3a", 0, 0, 0], ["Y", "3b", 0, 0, 0.5], ["Y", "6c", 0, 0, 0.0795], ["Au", "6c", 0, 0, 0.1442], ["Au", "6c", 0, 0, 0.3007], ["Au", "6c", 0, 0, 0.4331], ["Sn", "6c", 0, 0, 0.2106], ["Sn", "6c", 0, 0, 0.3724]], "relaxed_in": "r²SCAN", "before_relaxation": {"source": "a calculated one, made by putting other elements into a structure from the Materials Project or the Crystallography Open Database and relaxing it with the learned potential PET-OMat", "space_group": "R-3m", "cell": {"a": 4.839, "c": 47.203}, "sites": [["Y", "3a", 0, 0, 0], ["Y", "3b", 0, 0, 0.5], ["Y", "6c", 0, 0, 0.0791], ["Au", "6c", 0, 0, 0.1452], ["Au", "6c", 0, 0, 0.3009], ["Au", "6c", 0, 0, 0.4336], ["Sn", "6c", 0, 0, 0.2111], ["Sn", "6c", 0, 0, 0.3721]]}}, "values": {"formation_energy_eV_per_atom": -0.78, "energy_above_hull_meV_per_atom": 65, "cohesive_energy_eV_per_atom": 4.36, "band_gap_eV": 0.0, "states_at_fermi_level_per_eV_per_atom": 0.34, "unenhanced_sommerfeld_coefficient_mJ_per_K2_per_mol_of_atoms": 0.8, "density_g_per_cm3": 10.65, "volume_Å3_per_atom": 22.4, "magnetic_order": "none", "formation_energy_with_spin_orbit_eV_per_atom": -0.789, "band_gap_with_spin_orbit_eV": 0.0, "states_at_fermi_level_with_spin_orbit_per_eV_per_atom": 0.35, "dimensions_of_bonding": 3, "is_polar": false, "nearest_neighbours_Å": {"Au–Sn": 2.78, "Y–Au": 2.93}, "neighbours": {"Y1": "6 Au at 3.17 Å, 6 Sn at 3.33 Å and 2 Y at 3.76 Å", "Y2": "8 Au (6 at 2.96 and 2 at 3.16 Å) and 6 Sn at 3.46 Å", "Y3": "7 Au (3 at 2.93, 1 at 3.06 and 3 at 3.55 Å), 6 Sn (3 at 3.37 and 3 at 3.44 Å) and 1 Y at 3.76 Å", "Au1": "4 Sn (3 at 2.95 and 1 at 3.14 Å), 4 Y (3 at 2.96 and 1 at 3.06 Å) and 6 Au (3 at 3.47 and 3 at 3.49 Å)", "Au2": "4 Sn (3 at 2.78 and 1 at 3.39 Å) and 6 Y (3 at 3.17 and 3 at 3.55 Å)", "Au3": "4 Sn (1 at 2.87 and 3 at 2.97 Å), 4 Y (3 at 2.93 and 1 at 3.16 Å) and 3 Au at 3.47 Å", "Sn1": "7 Au (3 at 2.95, 3 at 2.97 and 1 at 3.14 Å) and 6 Y (3 at 3.44 and 3 at 3.46 Å)", "Sn2": "5 Au (3 at 2.78, 1 at 2.87 and 1 at 3.39 Å) and 6 Y (3 at 3.33 and 3 at 3.37 Å)"}, "lowest_mixture_of_other_formulas": [{"formula": "YAuSn", "space_group": "F-43m", "share_of_atoms": 0.714, "formation_energy_eV_per_atom": -0.963, "structure_is_by_analogy": true}, {"formula": "YAu3", "space_group": "Pmmn", "share_of_atoms": 0.191, "formation_energy_eV_per_atom": -0.759, "structure_is_from": "the Materials Project"}, {"formula": "AuSn", "space_group": "P6_3/mmc", "share_of_atoms": 0.095, "formation_energy_eV_per_atom": -0.13, "structure_is_from": "the Materials Project"}], "energy_above_that_mixture_meV_per_atom": 65}, "notes_on_the_results": {"notes": ["The YAuSn in the mixture lies 51 meV per atom below a measured form, which is in space group P6_3mc (COD 1510305).", "No lower state came from starting with parallel spins."]}, "run_times": {"relaxation_and_ground_state": ["The learned potential PET-MAD, first guess at the structure, which DFT may not use (14 atoms): 12 s on 4 vCPUs (AMD EPYC).", "r²SCAN single point, 4 runs (14 atoms): from 15 s (121 k-points, light settings) to 25 s (121 k-points, spin-polarised, light settings) on 4 vCPUs (Intel Xeon), summing to 81 s.", "r²SCAN single point (14 atoms, 392 k-points): 15 s on 16 vCPUs (Intel Xeon).", "r²SCAN relaxation (14 atoms, 128 k-points, 5 steps): 9 s on 16 vCPUs (AMD EPYC).", "r²SCAN single point with band energies (14 atoms, 128 k-points, bands at 88 k-points): 15 s on 16 vCPUs (Intel Xeon).", "r²SCAN single point with density of states (14 atoms, 100 k-points, 800-point k-mesh for the density of states): 17 s on 16 vCPUs (Intel Xeon).", "r²SCAN+SOC single point with density of states (14 atoms, 100 k-points, 800-point k-mesh for the density of states): 65 s on 16 vCPUs (Intel Xeon).", "Together these used 38 vCPU-minutes."]}}